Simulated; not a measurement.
{"formula": "BiMgF6", "space_group": "P-31c", "property": "relaxed structure and formation energy", "method": {"name": "r²SCAN", "program": "dft", "known_error": "On oxides and halides in our tests, it missed measured formation enthalpies by 0.07 eV per atom and volumes by 1% on average. Its competing phases and elements may have used any of our builds. Put on one zero, their energies agreed within 0.13 meV per atom in nine of ten, but about one magnetic run in fifty ended in another state."}, "notes": ["A learned potential took the relaxation's first steps, and DFT finished it. No distortion of lower symmetry was looked for, except any that an order of spins or orbitals brings, so the crystal may be unstable against one.", "The values with spin–orbit coupling rest on a further run, with no atom moved and the spins started along c. All the others leave it out. In our tests on four compounds of Pb, formation energies lay 0.12 eV per atom below measured enthalpies on average without the coupling, and 0.03 below with it.", "The hull is built from a list of measured and predicted phases of these elements, in the same method. Most of those were relaxed by a learned potential and then loosely by DFT, which in a few left the potential's cell as it was.", "Without spin–orbit coupling, which lowers free atoms of Tl, Pb, Bi and Po, the cohesive energy is too high.", "The formation energy is relative to rhombohedral Bi, hcp Mg and F₂ molecules.", "r²SCAN can choose the wrong magnetic order, or give one to a crystal that really has none."], "caution": "Some of these results are doubtful; see the notes after them.", "values": {"formation_energy_eV_per_atom": -2.762, "energy_above_hull_meV_per_atom": 74, "cohesive_energy_eV_per_atom": 3.92, "band_gap_eV": 0.41, "gap_is_direct": false, "least_direct_gap_eV": 0.67, "density_g_per_cm3": 5.17, "volume_Å3_per_atom": 13.95, "magnetic_order": "antiferromagnetic", "kind_of_order_is_decided_in_this_method": true, "net_moment_μB_per_formula_unit": 0.0, "formation_energy_with_spin_orbit_eV_per_atom": -2.689, "band_gap_with_spin_orbit_eV": 0.41, "dimensions_of_bonding": 3, "is_polar": false, "nearest_neighbours_Å": {"Mg–F": 1.99, "Bi–F": 2.14}, "neighbours": {"Bi": "6 F at 2.14 Å [BiF₆ octahedron]", "Mg": "6 F at 1.99 Å [MgF₆ octahedron]", "F": "1 Mg at 1.99 Å and 1 Bi at 2.14 Å"}, "shortest_distances_of_other_pairs_Å": {"Bi–Mg": 3.84}, "lowest_mixture_of_other_formulas": [{"formula": "Bi2MgF12", "space_group": "P-1", "share_of_atoms": 0.469, "formation_energy_eV_per_atom": -2.354, "structure_is_by_analogy": true}, {"formula": "MgF2", "space_group": "P4_2/mnm", "share_of_atoms": 0.281, "formation_energy_eV_per_atom": -3.835, "structure_is_from": "the Materials Project"}, {"formula": "BiF3", "space_group": "Pnma", "share_of_atoms": 0.25, "formation_energy_eV_per_atom": -2.612, "structure_is_from": "the Materials Project"}], "energy_above_that_mixture_meV_per_atom": 74}, "structure": {"cell": {"a": 5.136, "c": 9.771}, "sites": [["Bi", "2b", 0, 0, 0], ["Mg", "2c", "1/3", "2/3", 0.25], ["F", "12i", 0.0281, 0.3496, 0.1291]], "relaxed_in": "r²SCAN", "before_relaxation": {"source": "a calculated one from the Alexandria database", "space_group": "P-31c", "cell": {"a": 5.281, "c": 9.881}, "sites": [["Bi", "2b", 0, 0, 0], ["Mg", "2c", "1/3", "2/3", 0.25], ["F", "12i", 0.0355, 0.3494, 0.1288]]}}, "notes_on_the_results": {"notes": ["Through its 6 F, Bi shares corners with 6 Mg. Through its 6 F, Mg shares corners with 6 Bi.", "Another structure of this formula, one from the Materials Project in space group R-3, lies 5 meV per atom below the crystal, which counts as a tie, and its volume is about 2% larger.", "The band gap is indirect, from M to A. The least direct gap lies at A.", "Spin–orbit coupling changes the gap by at most a third, and on average narrows the direct gaps by under a third of the least one, so the bands are taken not to be inverted by it.", "In r²SCAN, a gap as narrow as this crystal's is often half the real one, or less.", "By the formula's charges, its Bi has a partly filled s shell, so in the real crystal those ions may split into two valences, and have no moments. In our tests the lowest forms of BaBiO₃, SrBiO₃ and BiO₂ had two Bi sites and no moments."]}, "run_times": {"relaxation_and_ground_state": ["The learned potential PET-MAD, first guess at the structure, which DFT may not use (16 atoms): 16 s on 4 vCPUs (AMD EPYC).", "r²SCAN single point, 5 runs (16 atoms): from 6 s (108 k-points, light settings) to 14 s (108 k-points, spin-polarised, light settings) on 4 vCPUs (AMD EPYC), summing to 57 s.", "r²SCAN single point, 7 runs: from 7 s (16 atoms, 500 k-points) to 14 s (16 atoms, 500 k-points, spin-polarised) on 16 vCPUs, summing to 70 s.", "r²SCAN relaxation, 2 runs (16 atoms, 256 k-points): 8 s (5 steps) and 16 s (spin-polarised, 6 steps) on 16 vCPUs (AMD EPYC).", "r²SCAN single point with band energies, 3 runs (16 atoms, spin-polarised): from 8 s (75 k-points, bands at 11 k-points) to 18 s (256 k-points, bands at 104 k-points) on 16 vCPUs (AMD EPYC), summing to 38 s.", "r²SCAN+SOC single point with band energies, 2 runs (16 atoms, 75 k-points): 13 s (bands at 11 k-points) and 15 s (with a search for the band edges over many further k-points) on 16 vCPUs (AMD EPYC).", "Together these used 48 vCPU-minutes."]}}